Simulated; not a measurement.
{"formula": "AgZnAl", "space_group": "P3m1", "property": "Bader charges", "method": {"name": "r²SCAN, with Bader's analysis of the density", "program": "our DFT code", "known_error": "In our tests on over 100 crystals, our DFT code's and VASP's mean charges of an element differed by 0.01 e in the median, and by about 0.3 e at most, in perchlorates, where our DFT code's match a calculation with all the electrons."}, "notes": ["Sites are numbered by element in the order of the structure's list, and are given only where an element's atoms differ by 0.05 e or more.", "A Bader charge is not an oxidation state: in a salt it's usually smaller, and in an alloy it also counts how the atoms share the space.", "Our own script averages the atoms' charges, and gives any maximum of the density on a bond between two like atoms of a non-metal or metalloid to those atoms.", "Electrons between the atoms, as in an electride, count as an atom's unless the density has a maximum there."], "structure": {"cell": {"a": 2.887, "c": 13.115}, "sites": [["Ag", "1a", 0, 0, 0], ["Ag", "1b", "1/3", "2/3", 0.4922], ["Zn", "1a", 0, 0, 0.3231], ["Zn", "1c", "2/3", "1/3", 0.1669], ["Al", "1b", "1/3", "2/3", 0.8314], ["Al", "1c", "2/3", "1/3", 0.6618]], "relaxed_in": "r²SCAN", "starting_structure": "a calculated one from the Alexandria database"}, "values": {"mean_charges_e": {"Ag": -0.44, "Zn": 0.09, "Al": 0.35}, "charges_of_unlike_sites_e": {"Ag1": -0.46, "Ag2": -0.41, "Al1": 0.47, "Al2": 0.22}, "mean_basin_volumes_Å3": {"Ag": 18.3, "Zn": 14.6, "Al": 14.5}}, "ground_state": {"method": "r²SCAN", "program": "our DFT code", "energy_above_hull_meV_per_atom": 36, "magnetic_order": "none"}, "notes_on_the_results": {"notes": ["The remaining notes are on the crystal's structure and ground state.", "The crystal's relaxation began in space group Cm with 6 atoms in the primitive cell, and ended within 0.03 Å of the higher symmetry of space group P3m1."]}, "run_times": {"this_property": ["Our DFT code, r²SCAN single point with Bader charges (6 atoms, 972 k-points): 28 s on 4 vCPUs (AMD EPYC)."]}}